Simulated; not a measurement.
{"formula": "Pb3ZrTi2O9", "space_group": "Cm", "property": "band gap's change with temperature", "method": {"name": "the non-adiabatic theory of Allen, Heine and Cardona, with r²SCAN's electrons and harmonic phonons from displaced atoms in a supercell", "program": "VASP 6.6.1, with our DFT code for the Born charges and the electronic permittivity; UPET 0.3.1 for the learned potentials; phonopy 4.13.0 to test the phonons; and our own scripts for the force constants, the longest polar waves and Fröhlich's estimate", "known_error": "In our tests on tetrahedral group IV, III–V and II–VI semiconductors, 12 slopes near 300 K were typically 12% off measurement, mostly too gentle, and 15 zero-point shifts 40% off (most against the values in Miglio et al., arXiv:2011.12765), mostly too large in size, but other crystals may err far more: in LiH the method missed nearly all of the gap's measured fall from 0 to 300 K."}, "notes": ["Each shift, and each change of the cell, is from the static crystal, whose atoms are at rest. A band edge's shift is positive upward in energy. The edges' wave vectors are the ground state's, and a real or warm crystal may order its valleys otherwise. Excitons, spin–orbit coupling and the phonons' anharmonicity are left out.", "The phonons were calculated in one supercell, of 120 atoms and with one wave vector for its electrons, and interpolated to a mesh of 16×16×12, with a correction for longer polar waves.", "A broadening of the levels by 20 meV leaves the polar phonons' part of the slope unsure by about 20%, and usually too steep.", "The interpolation has the atoms' dipoles but not their quadrupoles, which overstates the piezoelectric coupling to sound, and can steepen the gap's fall by a few hundredths of a meV/K.", "With Pb, spin–orbit coupling can change an edge and its shift.", "The real gap of some compounds of divalent Pb widens with warming. If this is such a crystal, even the slope's sign may be wrong. After our tests, and with our DFT code, this method gave PbTe +0.03 meV/K in all and −0.08 at a fixed lattice, against a measured +0.3 to +0.5 (quoted in arXiv:1809.02643).", "Fröhlich's binding, αħω, is what the field of the polar phonons alone would give a carrier at its band edge, and is only for comparison. Its mass is the square of the mean of √m over directions and over the edge's bands, a polar phonon's energy from the edge.", "A band edge's k is in the reciprocal vectors of the cell that is given.", "The remaining notes are on the crystal's structure and ground state.", "The gap in r²SCAN is typically 20 to 30% too narrow, by our tests."], "caution": "Some of these results are doubtful; see the notes after them.", "structure": {"cell": {"a": 10.276, "b": 5.604, "c": 7.035, "beta": 94.12}, "sites": [["Pb", "2a", 0, 0, 0], ["Pb", "2a", 0.3231, 0, 0.6337], ["Pb", "2a", 0.6577, 0, 0.3081], ["Zr", "2a", 0.6818, 0, 0.8039], ["Ti", "2a", 0.0066, 0, 0.4733], ["Ti", "2a", 0.3522, 0, 0.1323], ["O", "2a", 0.2168, 0, 0.275], ["O", "2a", 0.5385, 0, 0.9697], ["O", "2a", 0.8699, 0, 0.6121], ["O", "4b", 0.1232, 0.2377, 0.6052], ["O", "4b", 0.2997, 0.2449, 0.9496], ["O", "4b", 0.4615, 0.2527, 0.2828]], "relaxed_in": "r²SCAN", "starting_structure": "a calculated one from the Alexandria database"}, "values": {"slope_at_300_K_meV_per_K": null, "zero_point_shift_meV": null, "shift_at_300_K_meV": null, "change_from_0_to_300_K_meV": null, "band_gap_at_300_K_in_r²SCAN_eV": null, "by_vibrations_at_a_fixed_lattice": {"slope_at_300_K_meV_per_K": -0.45, "zero_point_shift_meV": -307, "shift_at_300_K_meV": -388}, "valence_edge_at_a_fixed_lattice": {"at": "the zone-boundary point k = (0.5, 0.5, −0.5)", "slope_at_300_K_meV_per_K": 0.32, "zero_point_shift_meV": 135, "shift_at_300_K_meV": 196}, "conduction_edge_at_a_fixed_lattice": {"at": "Γ", "slope_at_300_K_meV_per_K": -0.13, "zero_point_shift_meV": -172, "shift_at_300_K_meV": -193}, "frohlich_coupling": {"hole": 2.0, "electron": 2.9}, "frohlich_binding_meV": {"hole": 113, "electron": 162}, "frohlich_mass_m_e": {"hole": 0.62, "electron": 1.3}, "mean_electronic_permittivity": 6.0, "mean_static_permittivity": null, "mean_polar_phonon_meV": 56, "mean_phonon_meV": 37, "rms_displacement_along_one_axis_pm": {"O": {"0 K": 6.1, "300 K": 9.7}, "Ti": {"0 K": 3.9, "300 K": 7.1}, "Zr": {"0 K": 3.3, "300 K": 6.7}, "Pb": {"0 K": 3.8, "300 K": 11.2}}}, "ground_state": {"method": "r²SCAN", "program": "our DFT code", "energy_above_hull_meV_per_atom": 20, "band_gap_eV": 2.49, "band_gap_with_spin_orbit_eV": 2.46, "magnetic_order": "none"}, "notes_on_the_results": {"notes": ["Relaxed again for the vibrations, in the same cell, the atoms move by up to 0.01 Å.", "The crystal distorts, or has imaginary modes at rest or under a slight strain, in the learned potential PET-OMAD, which relaxes the structure in place of DFT.", "The thermal expansion is left out, since in the learned potential PET-MAD, which relaxes the structure in place of DFT, the crystal's phonons, averaged over its pulls and pushes, have an imaginary mode of 43i cm⁻¹.", "It may be unstable, or turn so under a slight strain, but a potential can also invent such a mode.", "Without the expansion there are no totals, and the values at a fixed lattice aren't those of a real crystal.", "Halving that mesh moves the shifts at 0 and 300 K by 15 and 2 meV, and the slope by 0.02 meV/K.", "Another valley lies close to the conduction edge, and may shift differently.", "In VASP's runs for the vibrations, the gap between the wave vectors of the ground state's edges is 2.49 eV before any shift.", "The static permittivity comes out at about 100, but a soft vibration makes it too large to be sure of, so it isn't among the values."]}, "run_times": {"this_property": ["Our DFT code, r²SCAN single point (15 atoms, 48 k-points): 16 s on 4 vCPUs (AMD EPYC).", "Our DFT code, r²SCAN DFPT permittivity and Born charges with their ground state (15 atoms, 48 k-points, further k-points of its own for the field's response): 20 s on 16 vCPUs (AMD EPYC).", "The learned potential PET-OMAD, relaxation and elastic constants (15 atoms): 22 s on 4 vCPUs (AMD EPYC).", "The learned potential PET-MAD, relaxation, and quasi-harmonic phonons in supercells (15-atom unit cell): 5.5 min on 4 vCPUs (AMD EPYC).", "Our DFT code, r²SCAN single point with band energies, 2 runs (15 atoms, 48 k-points, bands at 20 k-points): 17 to 20 s each on 4 vCPUs (AMD EPYC)."]}}